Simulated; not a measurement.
{"material": "amorphous Si₃N₄", "defect": "Pb in place of Si", "method": "These results are calculated by density functional theory, in the hybrid HSE06 unless a key names another functional. The film is modelled by 6 periodic cells, with no surface, which were chosen from 32 for a low energy, a wide gap and few dangling bonds. First learned NEP potentials quenched them from the melt at about 20 K/ps and a chosen density, with springs against gas molecules, and the learned PET-MAD-S 1.6 annealed those. r²SCAN then aged each by keeping whichever of over 100 local disturbances lowered it, and r²SCAN+rVV10 relaxed it to zero stress. Plain r²SCAN then relaxed its atoms once more. Each site is a random Si atom of a cell. The film only relaxes about the defect, and isn't melted or annealed with it, so an impurity that was there during growth may be bonded otherwise. Our plane-wave PAW DFT code relaxed each charge at fixed volume and spin, first in r²SCAN (500 eV) from distorted starts and from the neighbouring charges' structures, and then in HSE06 (450 eV) from the best of those, at Γ. Spin–orbit coupling and zero-point motion are left out. Charged cells have Kumagai and Oba's correction, and vertical levels that of Gake et al., both in our own code, with the film's dielectric constants from perturbation theory in r²SCAN, at Γ in one to three of its cells.", "known_error": "In our tests, mostly on vacancies, H and main-group guests in oxides and nitrides, a site's thermodynamic level in HSE06 moved by 0.05 eV in VASP at the same structures (root mean square), by 0.2 in a cell four times as large, and by 0.2 with 60% more starts, which moved a mean of six sites by 0.1. Most hardly moved, and a few by 1 eV or more. Those starts moved HSE06's vertical levels by 0.4 eV, and formation energies in both HSE06 and r²SCAN by 0.2, apart from two sites in Si₃N₄. Where we compared them, HSE06's gaps of such cells lay from about 1.5 eV under measured ones (SiO₂ and AlN) to about 1 over (Nb₂O₅), so whether a level near an edge is in a real film's gap isn't settled.", "check_against_measurements": "We found no measured level of an identified defect in an amorphous nitride. In HSE06, eleven vertical levels in amorphous oxides were 0.9 eV from measured absorption, photoemission and detrapping energies (root mean square), which misses our bar of 0.6, though an absorption also has the attraction that these leave out. The error in a change was 1.2 eV, against 2.1 for predicting none. HSE06's thermodynamic levels in two silicate glasses failed against redox potentials in melts: under 80% of pairs were in order, and changes were worse than predicting none. A melt compensates each charge and these cells don't, and the errors follow the defect's charge, by about 1 eV for each unit.", "warnings": [], "definitions": "A level is the Fermi level at which two relaxed charges are equal in energy, whatever barrier lies between them. A vertical level keeps the atoms of its first charge, and has no attraction between electron and hole. Each method's edges are its own highest filled and lowest empty levels of the same cell with nothing added. They can be tail states, and they and the film's own traps can lie on the miscoordinated atoms that a fast quench leaves. U is the level at which a charge gains an electron less that at which it loses one. It is given only at sites where every carrier is on or beside the defect, and the spin on the Pb changes in both steps with no bond between anions made or broken, so its mean needn't be the difference of the mean levels. A carrier counts as spread if under about half of it lies in a sphere of 15 atoms' volume. So small a cell can't hold a shallow, hydrogen-like state. A state with no unpaired electron is spin-restricted. Each method has its own state of each charge, which is the lowest that it found, except that one with a spread carrier has to be 0.7 eV lower to count, and one with a carrier trapped elsewhere 0.5 eV. Charges that weren't tried can be lower, as the film itself can trap further carriers. A bond is any contact within 0.45 Å of the covalent radii's sum that no third atom bridges at over 80°. Formation energies have the Fermi level at the method's own valence edge, and exchange atoms with fcc Pb and Si. They leave out what the glass itself gained, where undoing the defect shows a gain. If the Pb held all the change, its formal valence would be the charge plus 4.", "charges_tried": ["+1", "0", "−1", "−2"], "sites": 6, "levels": [{"charges": "+1/0", "above_valence_edge_in_hse06_ev": {"mean": 0.46, "standard_deviation": 0.17, "sites": 6}, "below_conduction_edge_in_hse06_ev": {"mean": 3.75, "standard_deviation": 0.33, "sites": 6}, "above_valence_edge_by_site_in_hse06_ev": [0.39, 0.4, 0.26, 0.4, 0.75, 0.55], "above_valence_edge_where_all_carriers_are_on_or_beside_the_defect_in_hse06_ev": {"mean": 0.4, "standard_deviation": 0.2, "sites": 2}, "above_valence_edge_in_r2scan_ev": {"mean": -0.05, "standard_deviation": 0.12, "sites": 6}, "notes_on_hse06": ["At 3 of the 6 sites a carrier lies mainly on the film's atoms beyond the defect's first neighbours at charge +1, in a trap that the film has anyway or that the defect made.", "At 2 of the 6 sites the spin changes on the atoms beside the Pb, and hardly on the Pb itself.", "At 1 of the 6 sites a carrier lies mainly on the film's atoms beyond the defect's first neighbours at charge +1 and 0, in a trap that the film has anyway or that the defect made."]}, {"charges": "0/−1", "above_valence_edge_in_hse06_ev": {"mean": 2.02, "standard_deviation": 0.64, "sites": 6}, "below_conduction_edge_in_hse06_ev": {"mean": 2.19, "standard_deviation": 0.7, "sites": 6}, "above_valence_edge_by_site_in_hse06_ev": [1.29, 2.45, 1.8, 1.69, 3.08, 1.81], "above_valence_edge_where_all_carriers_are_on_or_beside_the_defect_in_hse06_ev": {"mean": 1.81, "standard_deviation": 0.42, "sites": 5}, "above_valence_edge_in_r2scan_ev": {"mean": 1.17, "standard_deviation": 0.5, "sites": 6}, "notes_on_hse06": ["At 2 of the 6 sites the spin changes on the atoms beside the Pb, and hardly on the Pb itself.", "At 1 of the 6 sites a carrier lies mainly on the film's atoms beyond the defect's first neighbours at charge 0 and −1, in a trap that the film has anyway or that the defect made."]}, {"charges": "−1/−2", "above_valence_edge_in_hse06_ev": {"mean": 1.72, "standard_deviation": 0.37, "sites": 6}, "below_conduction_edge_in_hse06_ev": {"mean": 2.49, "standard_deviation": 0.26, "sites": 6}, "above_valence_edge_by_site_in_hse06_ev": [1.78, 2.37, 1.4, 1.88, 1.46, 1.45], "above_valence_edge_where_all_carriers_are_on_or_beside_the_defect_in_hse06_ev": {"mean": 1.78, "standard_deviation": 0.39, "sites": 5}, "above_valence_edge_in_r2scan_ev": {"mean": 1.18, "standard_deviation": 0.35, "sites": 6}, "notes_on_hse06": ["At 2 of the 6 sites the spin changes on the atoms beside the Pb, and hardly on the Pb itself.", "At 1 of the 6 sites a carrier lies mainly on the film's atoms beyond the defect's first neighbours at charge −1, in a trap that the film has anyway or that the defect made."]}, {"charges": "0/−2", "above_valence_edge_in_hse06_ev": {"mean": 1.87, "standard_deviation": 0.38, "sites": 6}, "below_conduction_edge_in_hse06_ev": {"mean": 2.34, "standard_deviation": 0.38, "sites": 6}, "above_valence_edge_by_site_in_hse06_ev": [1.53, 2.41, 1.6, 1.79, 2.27, 1.63], "above_valence_edge_where_all_carriers_are_on_or_beside_the_defect_in_hse06_ev": {"mean": 1.79, "standard_deviation": 0.36, "sites": 5}, "above_valence_edge_in_r2scan_ev": {"mean": 1.18, "standard_deviation": 0.37, "sites": 6}, "notes_on_hse06": ["At 1 of the 6 sites a carrier lies mainly on the film's atoms beyond the defect's first neighbours at charge 0, in a trap that the film has anyway or that the defect made."]}], "vertical_levels": [{"from_charge": "+1", "to_charge": "0", "above_valence_edge_in_hse06_ev": {"mean": 1.77, "standard_deviation": 0.54, "sites": 2}, "below_conduction_edge_in_hse06_ev": {"mean": 2.28, "standard_deviation": 0.34, "sites": 2}, "above_valence_edge_by_site_in_hse06_ev": [null, null, 2.15, null, null, 1.39], "notes_on_hse06": ["At 4 of the 6 sites there is no value, as a carrier lay away from the defect, the orbital nearest the gap wasn't the defect's, the changed state wasn't found on it, or a calculation failed. The mean leaves such sites out."]}, {"from_charge": "0", "to_charge": "+1", "above_valence_edge_in_hse06_ev": {"mean": -0.29, "sites": 1}, "below_conduction_edge_in_hse06_ev": {"mean": 4.2, "sites": 1}, "above_valence_edge_by_site_in_hse06_ev": [null, null, null, null, null, -0.29], "notes_on_hse06": ["At 5 of the 6 sites there is no value, as a carrier lay away from the defect, the orbital nearest the gap wasn't the defect's, the changed state wasn't found on it, or a calculation failed. The mean leaves such sites out.", "At 1 of the 6 sites it lies within the valence band."]}, {"from_charge": "0", "to_charge": "−1", "above_valence_edge_in_hse06_ev": {"mean": 3.03, "standard_deviation": 0.83, "sites": 3}, "below_conduction_edge_in_hse06_ev": {"mean": 1.32, "standard_deviation": 0.8, "sites": 3}, "above_valence_edge_by_site_in_hse06_ev": [2.31, 3.95, null, 2.84, null, null], "notes_on_hse06": ["At 3 of the 6 sites there is no value, as a carrier lay away from the defect, the orbital nearest the gap wasn't the defect's, the changed state wasn't found on it, or a calculation failed. The mean leaves such sites out."]}, {"from_charge": "−1", "to_charge": "0", "above_valence_edge_in_hse06_ev": {"mean": 0.78, "standard_deviation": 0.43, "sites": 3}, "below_conduction_edge_in_hse06_ev": {"mean": 3.57, "standard_deviation": 0.4, "sites": 3}, "above_valence_edge_by_site_in_hse06_ev": [0.43, 1.26, null, 0.65, null, null], "notes_on_hse06": ["At 3 of the 6 sites there is no value, as a carrier lay away from the defect, the orbital nearest the gap wasn't the defect's, the changed state wasn't found on it, or a calculation failed. The mean leaves such sites out."]}, {"from_charge": "−1", "to_charge": "−2", "above_valence_edge_in_hse06_ev": {"mean": 2.89, "standard_deviation": 0.28, "sites": 5}, "below_conduction_edge_in_hse06_ev": {"mean": 1.34, "standard_deviation": 0.28, "sites": 5}, "above_valence_edge_by_site_in_hse06_ev": [2.6, 3.32, 2.97, 2.88, null, 2.67], "notes_on_hse06": ["At 1 of the 6 sites there is no value, as a carrier lay away from the defect, the orbital nearest the gap wasn't the defect's, the changed state wasn't found on it, or a calculation failed. The mean leaves such sites out."]}, {"from_charge": "−2", "to_charge": "−1", "above_valence_edge_in_hse06_ev": {"mean": 1.16, "standard_deviation": 0.37, "sites": 3}, "below_conduction_edge_in_hse06_ev": {"mean": 3.19, "standard_deviation": 0.24, "sites": 3}, "above_valence_edge_by_site_in_hse06_ev": [1.07, 1.56, null, 0.85, null, null], "notes_on_hse06": ["At 3 of the 6 sites there is no value, as a carrier lay away from the defect, the orbital nearest the gap wasn't the defect's, the changed state wasn't found on it, or a calculation failed. The mean leaves such sites out."]}], "u_by_charge_in_hse06_ev": {"−1": {"mean": 0.2, "standard_deviation": 0.28, "sites": 3}}, "states_in_hse06": [{"charge": "+1", "sites_by_where_its_carriers_lie": {"some trapped elsewhere in the film": 4, "on or beside the defect": 2}, "sites_where_it_is_the_lowest_of_the_charges_tried_somewhere_in_the_gap": 6, "sites_by_unpaired_electrons": {"1": 6}, "sites_by_element_with_most_spin": {"N": 5, "Pb": 1}, "sites_with_a_new_bond_between_anions": {"N–N": 2}, "the_guests_spin_and_bonds_are_of": "the 2 of these sites with no carrier elsewhere", "spin_on_the_added_Pb_where_the_state_has_unpaired_electrons": {"mean": -0.01, "standard_deviation": 0.0, "sites": 2}, "bonds_of_the_added_Pb": {"N": {"mean_number": 3.5, "mean_length_angstrom": 2.24}}, "formation_energy_in_r2scan_ev": {"mean": 6.44, "standard_deviation": 1.31, "sites": 6}}, {"charge": "0", "sites_by_where_its_carriers_lie": {"on or beside the defect": 5, "some trapped elsewhere in the film": 1}, "sites_where_it_is_the_lowest_of_the_charges_tried_somewhere_in_the_gap": 6, "sites_by_unpaired_electrons": {"0": 6}, "sites_with_a_new_bond_between_anions": {"N–N": 2}, "the_guests_spin_and_bonds_are_of": "the 5 of these sites with no carrier elsewhere", "bonds_of_the_added_Pb": {"N": {"mean_number": 4.0, "mean_length_angstrom": 2.17}}, "formation_energy_in_r2scan_ev": {"mean": 6.39, "standard_deviation": 1.25, "sites": 6}}, {"charge": "−1", "sites_by_where_its_carriers_lie": {"on or beside the defect": 5, "some trapped elsewhere in the film": 1}, "sites_where_it_is_the_lowest_of_the_charges_tried_somewhere_in_the_gap": 2, "sites_by_unpaired_electrons": {"1": 6}, "sites_by_element_with_most_spin": {"N": 4, "Pb": 1, "Si": 1}, "sites_with_a_new_bond_between_anions": {"N–N": 1}, "the_guests_spin_and_bonds_are_of": "the 5 of these sites with no carrier elsewhere", "spin_on_the_added_Pb_where_the_state_has_unpaired_electrons": {"mean": 0.14, "standard_deviation": 0.14, "sites": 5}, "bonds_of_the_added_Pb": {"N": {"mean_number": 4.2, "mean_length_angstrom": 2.31}, "Si": {"mean_number": 0.2, "mean_length_angstrom": 2.48}}, "formation_energy_in_r2scan_ev": {"mean": 7.57, "standard_deviation": 1.44, "sites": 6}}, {"charge": "−2", "sites_by_where_its_carriers_lie": {"on or beside the defect": 6}, "sites_where_it_is_the_lowest_of_the_charges_tried_somewhere_in_the_gap": 6, "sites_by_unpaired_electrons": {"0": 6}, "bonds_of_the_added_Pb": {"N": {"mean_number": 3.7, "mean_length_angstrom": 2.33}, "Si": {"mean_number": 0.7, "mean_length_angstrom": 2.77}}, "formation_energy_in_r2scan_ev": {"mean": 8.75, "standard_deviation": 1.62, "sites": 6}}], "film": {"cells": 6, "atoms_in_a_cell": {"N": 64, "Si": 48}, "atoms_of_all_its_cells_by_number_of_bonds_in_r2scan": {"N": {"2": 9, "3": 355, "4": 20}, "Si": {"4": 277, "5": 11}}, "density_in_r2scan_rvv10_g_per_cm3": 3.07, "static_dielectric_constant_in_r2scan": 8.51, "electronic_dielectric_constant_in_r2scan": 4.21, "gap_in_hse06_ev": 4.21, "gap_in_r2scan_ev": 3.29, "cells_found_to_trap_one_hole_stably_with_nothing_added_in_hse06": "6 of 6", "level_of_that_hole_above_valence_edge_in_hse06_ev": {"mean": 0.37, "standard_deviation": 0.08, "sites": 6}, "cells_found_to_trap_one_electron_stably_with_nothing_added_in_hse06": "6 of 6", "level_of_that_electron_above_valence_edge_in_hse06_ev": {"mean": 3.05, "standard_deviation": 0.23, "sites": 6}}, "run_times": ["a batch of r²SCAN relaxations in our DFT code, 145 runs (112 atoms): 10 to 456 s each on 16 vCPUs (AMD EPYC).", "a batch of HSE06 relaxations in our DFT code, 38 runs (112 atoms): 22 to 602 s each on 16 vCPUs (AMD EPYC).", "a batch of HSE06 single points in our DFT code, 5 runs (112 atoms): 50 to 173 s each on 16 vCPUs (AMD EPYC)."]}